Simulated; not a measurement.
{"formula": "Ga2O3", "space_group": "C2/m", "property": "the electronic and static permittivities, Born charges and optical vibrations at Γ", "method": {"name": "the dielectric response, starting from the crystal as relaxed in r²SCAN0", "program": "our DFT code", "run_in": "r²SCAN0", "as_run": ["Our DFT code calculated the response to a field and the vibrations at Γ by perturbation theory in r²SCAN0, for the relaxed crystal. The force constants come from a coarser k-mesh than usual, and are corrected by the change that r²SCAN shows between the two."], "by_quantity": ["birefringence: r²SCAN0, of the electrons alone, at long wavelengths; in size", "refractive index: r²SCAN0, of the electrons alone, at long wavelengths"], "in_general": "Perturbation theory gives the electronic permittivity and, except in most magnets, the Born charges. Where it can't take the ground state's functional, another stands in. Harmonic vibrations give the ions' part. Against measurements, r²SCAN's electronic permittivity was typically 5% off (HSE06's 2%), at worst 31% high or 66% low, and the top frequency 3%. Across 120 crystals, r²SCAN's static permittivity was typically 4% off below 20, and 21% above. Our DFT code gives the electrons' response and force constants. A repeat uses VASP. Our own scripts take slopes where runs give only forces or Berry phases, impose symmetry and sum rules, find the modes, and apply Gonze and Lee's formulas."}, "notes": ["Our DFT code calculated the response to a field and the vibrations at Γ by perturbation theory in r²SCAN0, for the relaxed crystal. The force constants come from a coarser k-mesh than usual, and are corrected by the change that r²SCAN shows between the two."], "structure": {"cell": {"a": 12.168, "b": 3.017, "c": 5.77, "beta": 103.87}, "sites": [["Ga", "4i", 0.0905, 0, 0.2945], ["Ga", "4i", 0.3413, 0, 0.1852], ["O", "4i", 0.1636, 0, 0.6092], ["O", "4i", 0.1734, 0, 0.0638], ["O", "4i", 0.4963, 0, 0.7566]], "relaxed_in": "r²SCAN0", "starting_structure": "a measured one from the Crystallography Open Database"}, "values": {"electronic_permittivity": 3.41, "static_permittivity": 10.2, "refractive_index": 1.847, "birefringence": 0.035, "lowest_optical_vibration_at_Γ_in_cm⁻¹": 116, "highest_vibration_at_Γ_without_the_longitudinal_shift_in_cm⁻¹": 798, "highest_vibration_at_Γ_with_the_longitudinal_shift_in_cm⁻¹": 828}, "notes_on_the_results": {"notes": ["Electronic permittivity ε∞, with the ions held: 3.47 along b, and from 3.34 to 3.42 in the plane of a and c, with a mean of 3.41. Well below the gap and above the vibrations, the mean gives a refractive index of 1.847, and the birefringence is 0.035.", "Born charges in e, as means over directions: Ga1 +2.90 (principal values +2.65, +2.89 and +3.15), Ga2 +3.28, O1 −2.03 (principal values −2.47, −2.11 and −1.50), O2 −2.17 (principal values −2.47, −2.06 and −1.99), O3 −1.98 (principal values −2.30, −2.24 and −1.40).", "Static permittivity, with the ions free and the cell held: 9.82 along b, and from 9.30 to 11.3 in the plane of a and c, with a mean of 10.2. Of the 6.74 that the ions add to the mean, 1.73 comes from the vibration at 226 cm⁻¹ (kinetic energy 82% O and 18% Ga), 1.10 from that at 306 cm⁻¹ (92% O) and 1.00 from that at 448 cm⁻¹ (86% O and 14% Ga). The polar vibrations' mean frequency, weighted by what each adds and taken over inverse squares, is 309 cm⁻¹.", "Optical vibrations at Γ, without the longitudinal shift, run from 116 to 798 cm⁻¹, and number 27. The lowest one's kinetic energy is 90% Ga, and the highest one's 98% O. With the field that a long polar wave brings, the highest frequency in any direction is 828 cm⁻¹, and that vibration's kinetic energy is 86% O and 14% Ga."]}, "run_times": {"this_calculation": ["Our DFT code, r²SCAN0 DFPT Γ-point phonons with their ground state (10 atoms, 36 k-points): 8.1 min on 16 vCPUs (Intel Xeon).", "Our DFT code, r²SCAN DFPT Γ-point phonons with their ground state, 2 runs (10 atoms): 78 s (36 k-points) and 3.8 min (96 k-points) on 16 vCPUs (AMD EPYC).", "Our DFT code, r²SCAN0 single point (10 atoms, 24 k-points): 16 s on 16 vCPUs (Intel Xeon).", "Our DFT code, r²SCAN0 DFPT permittivity and Born charges with their ground state, 2 runs (10 atoms): 2.6 min (24 k-points) and 33 min (96 k-points) on 16 vCPUs.", "Together these used 13 vCPU-hours."]}}